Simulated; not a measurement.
{"material": "amorphous SiO₂/largely crystalline HfO₂ with an oxide layer of 75% Sn and 25% Mg", "family": "dipole layers between amorphous silica and largely crystalline hafnia", "design": {"dopant": "Sn", "codopant": "Mg", "share": 25}, "added_cations_1e14_per_cm2": {"Mg": 1.81, "Sn": 5.44}, "method": "Learned potentials made this structure. NEP89 quenched the two films, and PET-MAD relaxed them, and then, with every mass set to 25 u, melted the middle of the stack at 5000 K, held it at 3200 K for 4.5 ps, cooled it to 1400 K in 9 ps and then to 100 K, and relaxed it. r²SCAN at 500 eV (PAW, Γ point, dipole correction) then relaxed it for up to 12 steps, towards 0.12 eV/Å. Atoms tagged 0 stayed where the potentials put them, and those tagged 2 moved as one body. The undoped stacks' and crystalline oxides' values were calculated beforehand in the DFT code, with the same PAW files. A threshold shift is the vacuum step of a blank, which is the same stack with a layer of HfO₂, less this stack's.", "check_against_measurements": "This method missed its check: for six elements, differences between mean shifts were 0.32 V off, where 0.25 was allowed and predicting no change gives 0.44. That supports a large change's direction, and not its size. The other quantities are unchecked. No measured shift was compared for Sn.", "limits": "There is no silicon channel, gate metal or fixed charge, and the layer was put at the interface by hand. The potentials have no explicit long-range electrostatics. PET-MAD's energies favour large dipoles more than r²SCAN's do, so it probably exaggerates differences between layers. The slab's free faces can set its gap. The melt's height is fixed by an assumed volume for each oxide, which the added thickness mostly repeats.", "note": "This is one small glass. Its step scatters from glass to glass by 0.6 to 1.2 V, depending on the layer, so only the mean of many is a prediction. A state's shares are as the DFT code divides it among the atoms, and another division would give other shares.", "zero_of_the_shifts": "The blank only adds HfO₂ to HfO₂, which should shift nothing, yet its vacuum step lies 0.26 ± 0.05 V from that of the stack with no layer, for an unknown cause. So the zero of these shifts is unsure by about that much, and those from the blank were mostly more negative than the measured ones. This layer's mean shift is negative from the blank and positive from the stack with no layer, so the calculation doesn't show which way it moves a threshold.", "threshold_shift_of_all_cells_V": {"mean": -0.098, "standard_error": 0.077, "cells": 116, "mean_from_the_stack_with_no_layer": 0.179}, "r2SCAN": {"vacuum_step_hafnia_less_silica_eV": -1.87, "slab_gap_eV": 3.517, "highest_filled_state_shares": {"Si": 0.0, "O": 0.96, "Hf": 0.01, "Mg": 0.01, "Sn": 0.02}, "lowest_empty_state_shares": {"Si": 0.03, "O": 0.59, "Hf": 0.08, "Mg": 0.01, "Sn": 0.29}, "threshold_shift_V": 0.603, "largest_force_left_eV_per_angstrom": 0.098, "dopants": {"Mg": {"effective_coordination_number": 4.73, "oxygen_bond_angstrom": 2.061, "share_of_its_oxygens_on_Si": 0.5, "share_of_its_oxygens_on_Hf": 0.5}, "Sn": {"effective_coordination_number": 5.09, "oxygen_bond_angstrom": 2.027, "share_of_its_oxygens_on_Si": 0.44, "share_of_its_oxygens_on_Hf": 0.56}}, "Si_O_Si_bridges": 40, "oxygens_on_one_Si": 16, "O_O_bonds": 0}, "structure_from_the_learned_potentials": {"cell_angstrom": [10.5, 10.5, 29.0], "elements": "Si O Si O O O O O O Si O O Si O O O Si O O O Si O O O Si O O O O O Si O Si Si Si Si Si Si O O O O O Si Si O O O Si O O Si O Si Si O O Si O Si O O O O Si O O O O O Si O O O O Hf O O O O Hf O O Hf O Hf Hf O O O O O Hf O Hf O Hf O Hf Hf Hf O Hf O Hf O Hf O Hf O O Hf O O Hf O Hf O O O O O O Hf Hf Hf Hf O O O O Hf O O O O O O O O O Hf O O O O Mg O Sn O O O O Sn O Sn Sn O O O Sn O O O Mg Sn", "tags": "1101011001111011100000001111101011110001110010010010100110011011100100011222211212221212111121121112121222112221121122111211122112222222111122121111111111111111111111", "positions_angstrom": [[4.785, 0.985, 10.776], [0.512, 5.296, 10.859], [9.562, 9.841, 6.477], [5.521, 10.194, 11.477], [8.583, 8.67, 5.869], [10.0, 10.413, 11.677], [0.416, 7.964, 11.073], [3.155, 3.699, 8.032], [9.185, 4.072, 5.772], [3.128, 2.579, 12.902], [3.912, 0.317, 9.569], [6.222, 3.292, 15.582], [8.221, 8.096, 9.491], [2.905, 9.26, 7.764], [3.077, 8.297, 10.196], [5.771, 2.25, 10.337], [2.821, 9.642, 9.335], [1.441, 1.63, 7.468], [7.373, 2.01, 5.951], [2.531, 6.176, 7.482], [7.741, 3.559, 6.403], [5.068, 5.57, 7.762], [2.299, 7.861, 5.541], [6.284, 1.317, 8.223], [0.979, 3.768, 11.16], [1.315, 2.994, 9.779], [9.415, 9.184, 9.378], [2.294, 3.769, 12.135], [3.668, 1.523, 11.818], [8.574, 0.166, 7.494], [6.079, 8.687, 11.714], [7.752, 3.458, 8.059], [3.659, 6.984, 10.924], [7.043, 2.364, 9.213], [4.859, 2.586, 15.076], [1.418, 8.771, 16.169], [7.122, 0.737, 6.966], [2.515, 6.272, 5.864], [0.587, 4.054, 7.487], [2.961, 6.625, 12.355], [0.599, 4.279, 20.118], [3.543, 5.711, 9.89], [2.121, 0.061, 5.563], [1.067, 1.28, 5.899], [10.06, 6.586, 11.042], [4.037, 5.784, 5.387], [10.129, 0.573, 5.564], [1.346, 10.13, 9.8], [3.575, 5.255, 8.316], [0.416, 9.106, 6.988], [6.063, 1.584, 17.934], [7.108, 8.424, 6.568], [7.833, 1.297, 16.054], [5.492, 5.781, 6.201], [1.964, 9.177, 6.438], [7.393, 8.57, 10.794], [7.508, 8.914, 16.213], [1.657, 3.068, 8.204], [7.347, 8.009, 8.127], [8.882, 5.66, 13.72], [8.948, 6.675, 9.847], [6.373, 9.893, 6.408], [2.196, 2.039, 14.095], [7.952, 4.43, 13.323], [0.056, 9.458, 10.503], [0.985, 2.749, 5.19], [1.237, 5.369, 5.316], [8.351, 1.978, 10.046], [6.233, 7.219, 5.935], [6.572, 4.59, 5.875], [0.334, 4.105, 5.887], [6.332, 8.422, 13.314], [0.153, 4.98, 17.894], [2.38, 8.211, 21.99], [0.617, 3.277, 23.805], [4.129, 7.097, 22.277], [5.875, 5.69, 21.791], [0.639, 1.372, 20.069], [4.046, 9.481, 19.57], [7.633, 0.47, 23.742], [4.234, 8.294, 17.897], [4.125, 3.281, 23.803], [0.624, 0.468, 23.748], [4.123, 1.846, 22.278], [7.511, 1.746, 20.148], [0.629, 7.094, 22.283], [0.925, 2.997, 18.508], [7.621, 3.28, 23.801], [4.126, 1.529, 20.169], [4.819, 6.239, 15.232], [9.772, 2.05, 14.56], [9.371, 2.177, 18.206], [9.372, 4.43, 23.378], [2.359, 9.044, 17.509], [7.214, 3.273, 17.69], [2.368, 0.434, 21.793], [7.8, 8.476, 18.325], [2.683, 4.098, 18.53], [6.355, 7.639, 15.087], [2.371, 4.429, 23.378], [9.871, 1.084, 16.392], [5.873, 2.962, 21.983], [2.225, 5.739, 19.65], [4.122, 5.721, 23.744], [0.619, 1.844, 22.276], [4.135, 8.529, 23.805], [5.896, 0.459, 19.68], [2.249, 1.372, 18.071], [5.874, 4.431, 23.372], [7.629, 8.53, 23.803], [5.88, 8.214, 21.982], [6.065, 5.795, 19.566], [8.458, 4.11, 16.331], [9.372, 5.69, 21.798], [2.6, 0.352, 19.665], [0.628, 6.924, 20.088], [9.382, 9.682, 23.374], [9.383, 8.212, 21.99], [5.997, 9.635, 18.133], [8.175, 6.562, 14.931], [0.777, 2.605, 16.483], [0.634, 8.527, 23.81], [5.515, 4.513, 17.992], [9.156, 0.668, 19.648], [9.516, 5.613, 19.622], [7.624, 1.846, 22.272], [5.882, 9.679, 23.373], [7.7, 6.941, 20.151], [3.168, 6.521, 17.793], [5.876, 0.437, 21.791], [7.62, 5.722, 23.75], [7.629, 7.097, 22.278], [4.126, 0.47, 23.747], [2.37, 2.958, 21.993], [9.378, 0.437, 21.787], [2.365, 5.686, 21.795], [0.274, 7.658, 16.297], [4.94, 0.96, 15.111], [4.136, 6.517, 20.142], [7.74, 4.466, 19.272], [0.623, 5.719, 23.755], [2.38, 9.679, 23.379], [2.364, 8.319, 14.897], [9.371, 2.964, 21.985], [10.253, 5.168, 14.522], [7.486, 1.63, 13.058], [0.807, 3.405, 14.608], [4.942, 8.85, 16.033], [9.004, 1.579, 11.851], [7.677, 9.718, 19.936], [3.77, 2.918, 16.227], [10.345, 3.018, 12.026], [5.186, 7.409, 11.248], [9.746, 5.928, 16.38], [6.042, 7.172, 18.114], [3.031, 6.587, 14.305], [7.947, 2.878, 14.562], [8.862, 6.786, 17.97], [9.296, 10.042, 17.968], [0.877, 10.317, 15.877], [3.752, 4.808, 16.892], [2.357, 5.049, 15.335], [4.471, 3.198, 13.629], [9.266, 6.546, 12.454], [2.374, 1.398, 16.03], [6.228, 0.086, 16.352]]}, "structure_after_r2SCAN": {"cell_angstrom": [10.5, 10.5, 29.0], "elements": "Si O Si O O O O O O Si O O Si O O O Si O O O Si O O O Si O O O O O Si O Si Si Si Si Si Si O O O O O Si Si O O O Si O O Si O Si Si O O Si O Si O O O O Si O O O O O Si O O O O Hf O O O O Hf O O Hf O Hf Hf O O O O O Hf O Hf O Hf O Hf Hf Hf O Hf O Hf O Hf O Hf O O Hf O O Hf O Hf O O O O O O Hf Hf Hf Hf O O O O Hf O O O O O O O O O Hf O O O O Mg O Sn O O O O Sn O Sn Sn O O O Sn O O O Mg Sn", "tags": "1101011001111011100000001111101011110001110010010010100110011011100100011222211212221212111121121112121222112221121122111211122112222222111122121111111111111111111111", "positions_angstrom": [[4.853, 1.019, 10.692], [0.62, 5.39, 10.738], [9.562, 9.841, 6.477], [5.606, 10.236, 11.388], [8.583, 8.67, 5.869], [10.085, 10.487, 11.665], [0.485, 8.045, 11.013], [3.155, 3.699, 8.032], [9.185, 4.072, 5.772], [3.2, 2.646, 12.752], [3.98, 0.346, 9.493], [6.286, 3.365, 15.414], [8.286, 8.15, 9.44], [2.905, 9.26, 7.764], [3.122, 8.354, 10.172], [5.819, 2.312, 10.306], [2.864, 9.691, 9.311], [1.441, 1.63, 7.468], [7.373, 2.01, 5.951], [2.531, 6.176, 7.482], [7.741, 3.559, 6.403], [5.068, 5.57, 7.762], [2.299, 7.861, 5.541], [6.284, 1.317, 8.223], [1.02, 3.862, 11.087], [1.31, 2.987, 9.768], [9.454, 9.271, 9.356], [2.343, 3.851, 12.042], [3.71, 1.561, 11.698], [8.574, 0.166, 7.494], [6.135, 8.718, 11.626], [7.752, 3.458, 8.059], [3.719, 7.032, 10.854], [7.081, 2.363, 9.195], [4.936, 2.654, 14.889], [1.523, 8.862, 15.968], [7.122, 0.737, 6.966], [2.515, 6.272, 5.864], [0.587, 4.054, 7.487], [3.033, 6.671, 12.277], [0.679, 4.407, 19.866], [3.562, 5.734, 9.87], [2.121, 0.061, 5.563], [1.067, 1.28, 5.899], [10.147, 6.665, 10.906], [4.037, 5.784, 5.387], [10.129, 0.573, 5.564], [1.404, 10.215, 9.777], [3.575, 5.255, 8.316], [0.416, 9.106, 6.988], [6.116, 1.646, 17.668], [7.108, 8.424, 6.568], [7.905, 1.35, 15.851], [5.492, 5.781, 6.201], [1.964, 9.177, 6.438], [7.49, 8.572, 10.778], [7.592, 9.001, 15.996], [1.657, 3.068, 8.204], [7.347, 8.009, 8.127], [8.908, 5.719, 13.527], [9.069, 6.74, 9.692], [6.373, 9.893, 6.408], [2.261, 2.086, 13.92], [7.942, 4.515, 13.15], [0.112, 9.542, 10.465], [0.985, 2.749, 5.19], [1.237, 5.369, 5.316], [8.4, 1.945, 10.002], [6.233, 7.219, 5.935], [6.572, 4.59, 5.875], [0.334, 4.105, 5.887], [6.347, 8.446, 13.228], [0.244, 5.084, 17.651], [2.474, 8.366, 21.708], [0.711, 3.432, 23.523], [4.223, 7.252, 21.995], [5.968, 5.845, 21.509], [0.728, 1.52, 19.807], [4.153, 9.626, 19.35], [7.727, 0.625, 23.46], [4.316, 8.371, 17.724], [4.219, 3.436, 23.521], [0.717, 0.623, 23.466], [4.216, 2.001, 21.996], [7.589, 1.894, 19.848], [0.723, 7.249, 22.001], [1.006, 3.11, 18.245], [7.714, 3.435, 23.519], [4.215, 1.674, 19.89], [4.861, 6.255, 15.134], [9.809, 2.088, 14.3], [9.437, 2.272, 17.955], [9.465, 4.585, 23.096], [2.454, 9.153, 17.317], [7.327, 3.321, 17.513], [2.461, 0.588, 21.511], [7.909, 8.587, 18.097], [2.756, 4.202, 18.294], [6.413, 7.658, 14.985], [2.465, 4.584, 23.096], [9.94, 1.148, 16.146], [5.966, 3.116, 21.701], [2.296, 5.864, 19.374], [4.215, 5.876, 23.462], [0.713, 1.998, 21.994], [4.229, 8.684, 23.523], [5.965, 0.564, 19.419], [2.325, 1.489, 17.812], [5.968, 4.586, 23.09], [7.722, 8.685, 23.521], [5.973, 8.368, 21.7], [6.165, 5.911, 19.286], [8.527, 4.182, 16.142], [9.466, 5.845, 21.516], [2.693, 0.486, 19.402], [0.716, 7.061, 19.811], [9.476, 9.837, 23.092], [9.476, 8.366, 21.708], [6.092, 9.698, 17.922], [8.243, 6.624, 14.758], [0.814, 2.68, 16.228], [0.727, 8.681, 23.528], [5.595, 4.571, 17.806], [9.241, 0.788, 19.39], [9.604, 5.732, 19.36], [7.718, 2.001, 21.99], [5.976, 9.834, 23.091], [7.783, 7.095, 19.867], [3.237, 6.61, 17.535], [5.97, 0.592, 21.509], [7.714, 5.877, 23.468], [7.722, 7.252, 21.996], [4.219, 0.625, 23.465], [2.464, 3.113, 21.711], [9.471, 0.591, 21.505], [2.459, 5.84, 21.513], [0.413, 7.711, 16.054], [5.021, 1.032, 14.894], [4.238, 6.718, 19.836], [7.848, 4.602, 19.033], [0.717, 5.874, 23.473], [2.474, 9.834, 23.097], [2.498, 8.435, 14.715], [9.465, 3.119, 21.703], [10.291, 5.215, 14.298], [7.502, 1.708, 12.919], [0.846, 3.456, 14.329], [5.006, 8.925, 15.854], [9.094, 1.648, 11.81], [7.771, 9.852, 19.703], [3.844, 2.986, 16.032], [10.358, 3.178, 11.968], [5.257, 7.446, 11.128], [9.846, 6.013, 16.136], [6.161, 7.229, 17.782], [3.08, 6.658, 14.199], [7.989, 2.969, 14.39], [8.969, 6.897, 17.711], [9.408, 10.131, 17.74], [0.951, 10.384, 15.66], [3.854, 4.878, 16.668], [2.387, 5.107, 15.17], [4.539, 3.283, 13.456], [9.29, 6.607, 12.274], [2.439, 1.476, 15.806], [6.295, 0.144, 16.12]]}, "run_times": ["melt and quench of 2 cells with the learned potential PET-MAD, 64 runs (166 atoms): 2,126 to 6,181 s each on 4 vCPUs (AMD EPYC, Intel Xeon).", "r²SCAN relaxation, 127 runs (166 atoms): 137 to 1,280 s each on 16 vCPUs (AMD EPYC, Intel Xeon).", "HSE06 single point, 4 runs (166 atoms): 487 to 764 s each on 16 vCPUs (AMD EPYC, Intel Xeon)."]}